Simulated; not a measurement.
{"formula": "K3HgNi2F9", "space_group": "P-3m1", "property": "magnetic ground state among collinear orders", "method": {"name": "r²SCAN+U (U = 2.4 eV on Ni)", "program": "dft", "known_error": "On oxides and halides with a U in our tests, it told rightly whether a magnet has a net moment or is an antiferromagnet in 158 of 184, missed measured ordered moments by 0.3 μB on average, and gave an order to 10 of 11 that really have none. Its competing phases and elements may have used any of our builds. Put on one zero, their energies agreed within 0.13 meV per atom in nine of ten, but about one magnetic run in fifty ended in another state."}, "notes": ["The moments are spins alone, and a site's is that within a sphere whose radius is about 0.4 of its atom's shortest bond.", "The values with spin–orbit coupling rest on a further run, with no atom moved and the spins started along c. All the others leave it out.", "In our tests on five chlorides and bromides, the gap in r²SCAN with a U was up to 1.5 eV too narrow. We have tested no fluoride, whose gap may be several eV too narrow."], "caution": "Some of these results are doubtful; see the notes after them.", "structure": {"cell": {"a": 5.848, "c": 7.369}, "sites": [["K", "1a", 0, 0, 0], ["K", "2d", "1/3", "2/3", 0.3155], ["Hg", "1b", 0, 0, 0.5], ["Ni", "2d", "1/3", "2/3", 0.8484], ["F", "3e", 0.5, 0, 0], ["F", "6i", 0.175, 0.825, 0.6902]], "relaxed_in": "r²SCAN+U (U = 2.4 eV on Ni)", "starting_structure": "a calculated one from the Alexandria database"}, "values": {"magnetic_order": "antiferromagnetic", "kind_of_order_is_decided_in_this_method": true, "net_moment_μB_per_formula_unit": 0.0, "site_moments_μB": {"Ni": [1.73, -1.73]}, "with_spin_orbit": {"sizes_of_spin_moments_μB": {"Ni": 1.73}}, "without_it_on_the_same_k_points": {"sizes_of_spin_moments_μB": {"Ni": 1.73}}, "list_of_orders": [{"order": "the ground state's order (spins opposed in all of the Ni–Ni pairs at 4.05 Å and all at 6.15 Å)", "energy_meV_per_magnetic_atom": -37}, {"order": "spins opposed in all of the Ni–Ni pairs at 4.05 Å and none at 6.15 Å", "energy_meV_per_magnetic_atom": -33}, {"order": "spins opposed in 2/3 of the Ni–Ni pairs at 4.05 Å and 2/3 at 6.15 Å", "energy_meV_per_magnetic_atom": -28}, {"order": "spins opposed in 2/3 of the Ni–Ni pairs at 4.05 Å and 1/3 at 6.15 Å", "energy_meV_per_magnetic_atom": -26}, {"order": "parallel spins", "energy_meV_per_magnetic_atom": 0}]}, "ground_state": {"method": "r²SCAN+U", "program": "dft", "energy_above_hull_meV_per_atom": 24}, "notes_on_the_results": {"notes": ["By their coarse meshes of k-points, the list's energies can be several meV off.", "Spins are opposed in all of the Ni–Ni pairs at 4.05 Å and in none at 5.85 Å. The spins form alternating (001) layers, 2.2 to 5.1 Å apart. The pairs that F bridges at over 140° are Ni–F–Ni at 4.05 Å (180°), all opposed.", "This is the lowest state found from nine collinear starts. The list's distances and energies, per Ni, are from rougher runs with fewer k-points, on the structure relaxed from parallel spins. With the full k-points, and relaxed only where that promised a gain, this state lies 37 meV per Ni below parallel spins. Relaxing this order promised next to no gain, so its structure is the one to which the parallel start relaxed. The list leaves out further states, from −16.9 up."]}}